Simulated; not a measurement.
{"formula": "PdIn6Sb2", "space_group": "P-62m", "property": "optical response and colour of a metal", "method": {"name": "r²SCAN+rVV10", "program": "dft", "known_error": "In our tests on 21 metals, its reflectance near 633 nm missed the measured one by 4 percentage points in the median, but by 19 to 28 in copper, TiN and AuAl₂, and in an earlier test by 38 in VN."}, "notes": ["The spectrum is that of independent particles, without local fields or spin–orbit coupling. The free electrons' damping isn't calculated, but taken as 0.1 eV. The transitions between bands are smeared by 0.1 eV, and their lifetimes, which would smooth peaks and dips, are left out.", "A reflectance is a flat surface's at normal incidence, and the colour is that of its mirror reflection in daylight. They and ε are means over polarisations. The film is free-standing and has that mean ε, and the sunlight is AM1.5G. The sphere is far smaller than the wavelength, and a value for a range is a mean over photon energy.", "The lowest plasmon is taken as the first energy at which ε₁ rises through zero with an ε₂ under 2, or under 5 if that zero is sharp. The strongest peak of energy loss can lie far higher. Over 8 eV ε₁ often grazes zero, so the plasmon can be many eV wide, and another zero could have counted. Its energy hasn't been tested against measurement."], "values": {"unscreened_plasma_energy_of_free_electrons_eV": 5.03, "least_unscreened_plasma_energy_over_polarisations_eV": 4.89, "polarisation_of_plasmon_and_onset": "none, as they are those of the mean ε", "lowest_plasmon_eV": 12.39, "interband_onset_eV": null, "reflectance_percent": {"450 nm": 73, "550 nm": 74, "633 nm": 76, "650 nm": 76}, "permittivity_at_633_nm": {"ε1": -26, "ε2": 30}, "interband_ε2": {"0.5 eV": 95, "0.75 eV": 83, "1 eV": 81, "1.25 eV": 73, "1.5 eV": 48, "2 eV": 28, "3 eV": 12, "5 eV": 3.6}, "plasmonic_quality_−ε1/ε2_at_633_nm": 0.86, "colour_CIELAB": {"L*": 89, "a*": 1, "b*": 1, "C*": 1}, "sunlight_absorbed_by_an_opaque_piece_percent": 24, "daylight_through_a_10_nm_film_percent": 14, "width_of_hyperbolic_range_eV": 0.0, "absorption_of_a_small_sphere_in_water_um2_per_um3": {"400 to 700 nm": 9.4, "700 to 1350 nm": 2.3}, "mean_interband_ε2_from_800_to_2500_nm": 75}, "structure": {"cell": {"a": 7.801, "c": 4.276}, "sites": [["Pd", "1a", 0, 0, 0], ["In", "3f", 0.3735, 0, 0], ["In", "3g", 0.7605, 0, 0.5], ["Sb", "2d", "1/3", "2/3", 0.5]], "relaxed_in": "r²SCAN+rVV10", "starting_structure": "a calculated one from the Alexandria database"}, "ground_state": {"method": "r²SCAN+rVV10", "program": "dft", "energy_above_hull_meV_per_atom": 123, "magnetic_order": "none"}, "notes_on_the_results": {"notes": ["The free electrons' plasma energy is 5.03 eV (5.1 across c and 4.9 along c). With the transitions between bands, the lowest plasmon lies at 12.39 eV, where the mean ε₁ rises through zero and ε₂, with the free electrons' part, is 0.34.", "The mean ε₂ of the transitions between bands is already over 1 at 0.3 eV, the lowest energy that is looked at, so no onset is given. A clear window, in which it stays under 1 just above the plasmon, is looked for only where the plasmon lies under 5 eV.", "At 633 nm, depending on the polarisation, it reflects 79% across c and 71% along c, a contrast of 8 points.", "The absorption of a small sphere of it in water has no strong, clear peak between 0.5 and 5 eV, but rises to 93 μm² per μm³ by 5 eV. The sphere's plasmon needs ε₁ near −3.5 and a small ε₂.", "From 0.71 eV to 0.88 eV, ε₁ is negative for one polarisation and positive for another. But to count as hyperbolic it has to be larger in size than ε₂ in both, and no such range is 0.05 eV wide. Within that stretch it comes nearest at 0.80 eV, where ε is 8.4 + 96i across c and −28 + 81i along c."]}, "run_times": {"this_property": ["r²SCAN+rVV10 single point with independent-particle optics (9 atoms, 360 k-points, 133 bands, k·p interpolation between the k-points): 2.8 min on 4 vCPUs (Intel Xeon)."]}}